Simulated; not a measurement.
{"title": "Electromigration: the electrons' wind on dissolved Cr as it jumps into a vacancy of Al", "method": "Plane-wave PAW DFT, at 570 eV with a Fermi–Dirac smearing of 0.1 eV and no spin–orbit coupling, in a cell of 64 sites at the cold lattice. r²SCAN relaxed this named jump's ends, from shaken starts, and its path, by a nudged elastic band of five images, and searched its start and top for lower electronic states. Other routes through the crystal weren't searched here. On a spline through that band, and with no further relaxation, 21 images (half of them by symmetry) gave self-consistent Hamiltonians on 5×5×5 k-points, which the program projected on s, p and d orbitals on 2×2×2. The highest energy is that of a parabola through the top three. The wind is from our own script, and not from that program. It sets each Hamiltonian into the infinite crystal, solves for the scattered waves at the Fermi level (broadened by 0.06 eV) to all orders, fills them as a current would with one relaxation time for all, in both spins, and sums their work on the atom and its yielding neighbours. Between images it interpolates the Hamiltonians by a cubic, and takes more points of that wherever the force peaks. PBEsol and RPBE take the same path, scaled to each one's own volume of the crystal, and start from the same spin state. This is a jump in the bulk, whereas atoms in a thin line mostly move along its boundaries and faces.", "our tests": "From cells of 64 sites to ones of 108 or 125, r²SCAN's K changed by 1 to 11% for the own atoms of Al, Cu and Mo, by 9 µΩ·cm (over half of a value near zero) for Rh's, and by 40% for Ni in NiAl. From about 100 sites to twice as many, it changed by 7% for that jump and by 4% for one of Al in CuAl2. Twice as many images changed it by 2% or less for Mn in Cu and Nb in Al3Nb, by 3 and 12 µΩ·cm (17% and nearly all, of values near zero) for Ir in IrAl and Rh in RhSi, and by 6 to 48% for Co in Cu, Rh, Ir, W and Co2Si, whose electronic state seems to switch on the way. A band of 11 images changed it by at most 5% in five crooked jumps, and twice the broadening raised Mo's by 11%. On unrelaxed jumps in PBEsol, a rough second route through the program's own linear response gave the force at the top within about 15% in Cu and Al and 35% in Mo. The single relaxation time is untested, and matters most where electrons and holes nearly cancel.", "lab check": "This method missed its lab check. Against 14 firmly measured effective charges times resistivities, nearly all in noble or simple metals, the main method had the wrong sign in 1 (sodium, whose cold cell distorted), and erred by a factor of 1.7 on average, with a wrong sign counted as tenfold. Against 14 less certain ones it had the wrong sign in 4, and the factor was 3.3. In transition metals its sign was wrong in 3 of 4. Most measurements include the direct force, and laboratories differ severalfold. We found none for Ru, Mo, Rh, Ir, W or a compound.", "host": {"formula": "Al", "structure": "fcc", "space group": "Fm-3m (225)", "a, b and c in r²SCAN, Å": [3.995, 3.995, 3.995]}, "jump": {"sites": "from the Al site to another", "length, Å": 2.83, "in units of a, b and c": [0.0, 0.5, 0.5]}, "result": {"about": "K is the current's work over the whole jump, divided by the jump's length, the charge e and the current density. It's negative where the atom is pushed along the electrons' flow, towards the anode, and K over the metal's resistivity is the wind's part of this jump's effective charge Z*. The field's direct force isn't in it. An element's measured Z* combines all the jumps that carry it through the crystal, and a solute's also has the flow of vacancies around it.", "the wind's coefficient K, in µΩ·cm, for a current along the jump": {"r²SCAN": -302, "PBEsol": -455, "RPBE": -372}, "K with the Fermi level 0.05 eV lower and higher, in r²SCAN": [-306, -301], "direction": "As calculated, with the current along the jump, the wind pushes it along the electrons' flow in each method, and their range is 41% of their mean. This record's doubts may reach the sign too.", "the size of its mean force at 10 MA/cm², in r²SCAN, eV/µm": 0.3, "the highest energy over the start, with no current, eV": {"r²SCAN": 1.16, "PBEsol": 1.25, "RPBE": 1.06}, "rates": {"about": "The common logarithm of (kT/h) exp(−E/kT), per second, for this jump once the vacancy is there, with the highest energy as E. The prefactor is assumed, so it may be a power of ten or two off. In our tests, larger cells changed such barriers by up to 7%, or by up to about 2.5 powers of ten at 105 °C.", "105 °C": {"r²SCAN": -2.6, "PBEsol": -3.8, "RPBE": -1.2}, "400 °C": {"r²SCAN": 4.5, "PBEsol": 3.8, "RPBE": 5.2}}}, "along the path, in r²SCAN": {"the atom's progress along the jump at each image, Å": [-0.07, 0.04, 0.14, 0.27, 0.41, 0.57, 0.74, 0.91, 1.08, 1.25, 1.41, 1.58, 1.75, 1.91, 2.09, 2.25, 2.42, 2.56, 2.68, 2.79, 2.89], "energy at each image, eV": [0.0, 0.02, 0.1, 0.21, 0.36, 0.54, 0.74, 0.91, 1.05, 1.13, 1.16, 1.13, 1.05, 0.91, 0.74, 0.54, 0.36, 0.21, 0.1, 0.02, 0.0], "K in each stretch between images, µΩ·cm": [-397, -371, -338, -306, -278, -260, -254, -254, -257, -259, -260, -257, -254, -254, -260, -278, -307, -338, -368, -397], "its nearest atoms in r²SCAN, Å": {"at the start": ["1 Al at 2.76", "4 Al at 2.77", "3 Al at 2.78", "3 Al at 2.79"], "at the top": ["4 Al at 2.59", "4 Al at 3.00"]}, "its moment at each image, μB": [3.1, 3.2, 3.2, 3.3, 3.4, 3.5, 3.5, 3.6, 3.6, 3.6, 3.6, 3.6, 3.6, 3.6, 3.5, 3.5, 3.4, 3.3, 3.2, 3.2, 3.1], "the whole defect's resistivity, µΩ·cm per at.%": {"by our script, with Ziman's formula, along the jump": {"at the start": 4.84, "at the middle image": 3.94}, "at the start, as a mean over directions": {"by that formula": 5.21, "by the program's own solver, in r²SCAN": 5.03}}}, "doubts": ["Some of these results are doubtful; see the notes after them."], "series": ["The electrons' wind on dissolved Cr in conductors for wiring", "The electrons' wind on atoms that jump 2.83 Å into a vacancy of Al"], "structures, in r²SCAN": {"crystal": {"primitive vectors, Å": [[0.0, 1.9977, 1.9977], [1.9977, 0.0, 1.9977], [1.9977, 1.9977, 0.0]], "atoms, Å": ["Al 0 0 0"], "supercell, in primitive vectors": [[4, 0, 0], [0, 4, 0], [0, 0, 4]]}, "the jump's two sites, Å": [[0.0, 0.0, 0.0], [0.0, 1.9977, 1.9977]], "the atom and its nearest at the start, from its first site": ["Cr 0.001 -0.045 -0.047", "Al 0.001 -1.999 -1.998", "Al 1.978 -0.004 -1.98", "Al 1.979 -1.978 -0.007", "Al -1.981 -1.979 -0.003", "Al -1.982 -0.007 -1.98", "Al -1.916 1.965 0.045", "Al 1.916 0.045 1.968", "Al 1.917 1.971 0.04", "Al -1.917 0.04 1.971", "Al 0.001 1.968 -1.974", "Al -0.002 -1.973 1.968", "Al -0.002 -4.006 -0.002", "Al 0.001 -0.002 -4.009", "Al -4.001 0.002 0.004", "Al 4.004 0.001 0.001", "Al 0.003 3.982 0.03", "Al -0.002 0.031 3.984"], "the atom and its nearest at the top, from its first site": ["Cr 0 0.999 0.999", "Al 2.161 2.01 -0.011", "Al 2.164 -0.008 2.006", "Al -2.161 -0.012 2.009", "Al -2.164 2.006 -0.009", "Al 0.001 1.921 -1.857", "Al -0.002 -1.858 1.921", "Al -0.001 0.076 3.855", "Al 0.002 3.856 0.077", "Al -1.979 2.008 3.941", "Al 1.979 -0.01 -1.944", "Al -1.981 3.943 2.01", "Al 1.981 -1.945 -0.012", "Al -1.986 -1.947 -0.01", "Al 1.986 3.945 2.008", "Al -1.989 -0.014 -1.948", "Al 1.989 2.011 3.946", "Al 0.001 -1.98 -1.978", "Al -0.001 3.977 3.975"]}, "notes_on_the_results": {"doubts": ["The functionals differ widely here. A magnetic defect's scattering depends on how near each puts its spin-split levels to the Fermi level, so the first one's value is no surer than the others'."]}, "run_times": ["r²SCAN relaxation of the perfect crystal (1 atoms): 3 s on 8 vCPUs (AMD EPYC).", "r²SCAN relaxations and nudged elastic band in the DFT code (63 atoms): 1,280 s on 16 vCPUs (Intel Xeon).", "r²SCAN single points along a jump, with their models in local orbitals, in the DFT code (63 atoms): 2,758 s on 16 vCPUs (Intel Xeon 6975P-C).", "PBEsol stresses of the perfect crystal, for its volume, in the DFT code (1 atoms): 5 s on 8 vCPUs (AMD EPYC).", "PBEsol single points along a jump, with their models in local orbitals, in the DFT code (63 atoms): 1,181 s on 16 vCPUs (AMD EPYC).", "RPBE stresses of the perfect crystal, for its volume, in the DFT code (1 atoms): 6 s on 8 vCPUs (AMD EPYC).", "RPBE single points along a jump, with their models in local orbitals, in the DFT code (63 atoms): 2,907 s on 16 vCPUs (AMD EPYC 9755).", "r²SCAN residual resistivity in the DFT code (63 atoms): 316 s on 16 vCPUs (AMD EPYC 9755)."]}